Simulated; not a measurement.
{"formula": "V2IrPd3", "space_group": "Pmm2", "property": "magnetic moments under pressure", "method": {"name": "r²SCAN, from cells of slightly less and more volume with the shape and atoms relaxed, at 0 K", "program": "dft", "known_error": "In our tests of r²SCAN on three strongly magnetic metals, the net moment's fall with pressure was within 12% of the measured one in two of them, but three times too small in YFe₂, and in 29 crystals whose d ln m/d ln V was 1 or more, another meta-GGA found no magnetic order in half, and typically differed by a factor of two in the rest."}, "notes": ["The values leave out spin–orbit coupling.", "The remaining notes are on the crystal's structure and ground state.", "r²SCAN can give a metal moments that are too large, or that the real one lacks, and can choose the wrong order."], "caution": "The crystal's structure or ground state is in some doubt; see the notes after the results.", "structure": {"cell": {"a": 2.746, "b": 3.722, "c": 8.362}, "sites": [["V", "1a", 0, 0, 0], ["V", "1d", 0.5, 0.5, 0.4842], ["Ir", "1a", 0, 0, 0.3398], ["Pd", "1a", 0, 0, 0.6622], ["Pd", "1d", 0.5, 0.5, 0.1596], ["Pd", "1d", 0.5, 0.5, 0.837]], "relaxed_in": "r²SCAN", "starting_structure": "a calculated one from the Open Quantum Materials Database"}, "values": {"log_moment_slope_with_log_volume": 4.5, "hydrostatic_bulk_modulus_GPa": 202}, "ground_state": {"method": "r²SCAN", "program": "dft", "energy_above_hull_meV_per_atom": 78, "magnetic_order": "antiferromagnetic", "kind_of_order_is_decided_in_this_method": false}, "notes_on_the_results": {"notes": ["With 2% less and more volume (steps of 0.02 in ln V), and the shape and atoms relaxed, in the same magnetic order, the pressure changes by +4.26 and −3.81 GPa, which is a bulk modulus of 202 GPa. Each 1% of volume changes a by 0.36%, b by 0.21% and c by 0.43%.", "The integral of the spin density's size, which is 0.42 μB per atom, changes by −9.15% when squeezed and by +8.84% when stretched, so d ln m/d ln V is 4.50.", "The remaining notes are on the crystal's structure and ground state.", "The magnetic order is undecided, since the lowest states are too close to rank with confidence."]}, "run_times": {"this_property": ["r²SCAN relaxation in a fixed cell, 8 runs (24 atoms, 280 k-points, spin-polarised): from 79 s (2 steps) to 3.8 min (3 steps) on 16 vCPUs, summing to 22 min."]}}